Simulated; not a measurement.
{"formula": "CaCu5", "space_group": "P6/mmm", "property": "optical response and colour of a metal", "method": {"name": "r²SCAN", "program": "dft", "known_error": "In our tests on 21 metals, its reflectance near 633 nm missed the measured one by 4 percentage points in the median, but by 19 to 28 in copper, TiN and AuAl₂, and in an earlier test by 38 in VN."}, "notes": ["The spectrum is that of independent particles, without local fields or spin–orbit coupling. The free electrons' damping isn't calculated, but taken as 0.1 eV. The transitions between bands are smeared by 0.1 eV, and their lifetimes, which would smooth peaks and dips, are left out.", "A reflectance is a flat surface's at normal incidence, and the colour is that of its mirror reflection in daylight. They and ε are means over polarisations. The film is free-standing and has that mean ε, and the sunlight is AM1.5G. The sphere is far smaller than the wavelength, and a value for a range is a mean over photon energy.", "r²SCAN puts the filled d bands of Cu too high, so any transitions from them begin too low, in a true metal by some tenths of an eV.", "The lowest plasmon is taken as the first energy at which ε₁ rises through zero with an ε₂ under 2, or under 5 if that zero is sharp. The strongest peak of energy loss can lie far higher."], "structure": {"cell": {"a": 5.055, "c": 3.996}, "sites": [["Ca", "1a", 0, 0, 0], ["Cu", "2c", "1/3", "2/3", 0], ["Cu", "3g", 0.5, 0, 0.5]], "relaxed_in": "r²SCAN", "starting_structure": "a calculated one from the Materials Project"}, "values": {"unscreened_plasma_energy_of_free_electrons_eV": 6.53, "least_unscreened_plasma_energy_over_polarisations_eV": 5.53, "polarisation_of_plasmon_and_onset": "along c", "lowest_plasmon_eV": 7.73, "interband_onset_eV": null, "reflectance_percent": {"450 nm": 56, "550 nm": 64, "633 nm": 65, "650 nm": 69}, "permittivity_at_633_nm": {"ε1": -8.6, "ε2": 9.6}, "interband_ε2": {"0.5 eV": 33, "0.75 eV": 20, "1 eV": 23, "1.25 eV": 22, "1.5 eV": 13, "2 eV": 9.8, "3 eV": 7.1, "5 eV": 4.4}, "plasmonic_quality_−ε1/ε2_at_633_nm": 0.9, "colour_CIELAB": {"L*": 84, "a*": -1, "b*": 6, "C*": 6}, "sunlight_absorbed_by_an_opaque_piece_percent": 27, "daylight_through_a_10_nm_film_percent": 37, "width_of_hyperbolic_range_eV": 0.0, "absorption_of_a_small_sphere_in_water_um2_per_um3": {"400 to 700 nm": 26, "700 to 1350 nm": 3.1}, "mean_interband_ε2_from_800_to_2500_nm": 21}, "ground_state": {"method": "r²SCAN", "program": "dft", "energy_above_hull_meV_per_atom": 0, "magnetic_order": "none"}, "notes_on_the_results": {"notes": ["The free electrons' plasma energy is 6.53 eV (5.5 across c and 8.2 along c). The plasmon is given for light polarised along c, where the crystal conducts best. With the transitions between bands, the lowest plasmon lies at 7.73 eV, where that polarisation's ε₁ rises through zero and ε₂, with the free electrons' part, is 1.3. By axis, the lowest plasmons are: none under 8 eV across c and 7.73 eV along c.", "For light polarised along c, the ε₂ of the transitions between bands is already over 1 at 0.3 eV, the lowest energy that is looked at, so no onset is given. A clear window, in which it stays under 1 just above the plasmon, is looked for only where the plasmon lies under 5 eV.", "The absorption of a small sphere of it in water has no strong, clear peak between 0.5 and 5 eV, but rises to 95 μm² per μm³ by 5 eV. The sphere's plasmon needs ε₁ near −3.5 and a small ε₂.", "From 7.73 eV to 8 eV, the highest that is looked at, ε₁ is negative for one polarisation and positive for another. But to count as hyperbolic it has to be larger in size than ε₂ in both, and no such range is 0.05 eV wide. Within that stretch it comes nearest at 7.99 eV, where ε is −0.44 + 2.0i across c and 0.30 + 1.3i along c."]}, "run_times": {"this_property": ["r²SCAN single point with independent-particle optics (6 atoms, 891 k-points, 33 empty bands): 8.6 min on 4 vCPUs (AMD EPYC)."]}}